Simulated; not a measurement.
{"formula": "MnFe4SiB2", "space_group": "I4/mcm", "property": "optical response and colour of a metal", "method": {"name": "r²SCAN", "program": "dft", "known_error": "In our tests on 21 metals, its reflectance near 633 nm missed the measured one by 4 percentage points in the median, but by 19 to 28 in copper, TiN and AuAl₂, and in an earlier test by 38 in VN."}, "notes": ["The spectrum is that of independent particles, without local fields or spin–orbit coupling. The free electrons' damping isn't calculated, but taken as 0.1 eV. The transitions between bands are smeared by 0.1 eV, and their lifetimes, which would smooth peaks and dips, are left out.", "A reflectance is a flat surface's at normal incidence, and the colour is that of its mirror reflection in daylight. They and ε are means over polarisations. The film is free-standing and has that mean ε, and the sunlight is AM1.5G. The sphere is far smaller than the wavelength, and a value for a range is a mean over photon energy.", "These are the figures of the magnetic order that is given, and can change much with that order. The plasma energy and colour can be far off if the moments are false.", "The lowest plasmon is taken as the first energy at which ε₁ rises through zero with an ε₂ under 2, or under 5 if that zero is sharp. The strongest peak of energy loss can lie far higher. Over 8 eV ε₁ often grazes zero, so the plasmon can be many eV wide, and another zero could have counted. Its energy hasn't been tested against measurement.", "The remaining notes are on the crystal's structure and ground state.", "r²SCAN puts the magnetic metals Cr, Fe and Co too low in energy beside many of their compounds, so one that has been made can seem unstable, most of all where that element is among its competing phases.", "r²SCAN can give a metal moments that are too large, or that the real one lacks, and can choose the wrong order."], "values": {"unscreened_plasma_energy_of_free_electrons_eV": 3.55, "least_unscreened_plasma_energy_over_polarisations_eV": 3.42, "polarisation_of_plasmon_and_onset": "none, as they are those of the mean ε", "lowest_plasmon_eV": 22.45, "interband_onset_eV": null, "reflectance_percent": {"450 nm": 49, "550 nm": 54, "633 nm": 56, "650 nm": 56}, "permittivity_at_633_nm": {"ε1": -1.6, "ε2": 22}, "interband_ε2": {"0.5 eV": 61, "0.75 eV": 45, "1 eV": 38, "1.25 eV": 29, "1.5 eV": 25, "2 eV": 21, "3 eV": 11, "5 eV": 8.1}, "plasmonic_quality_−ε1/ε2_at_633_nm": 0.07, "colour_CIELAB": {"L*": 78, "a*": 0, "b*": 5, "C*": 5}, "sunlight_absorbed_by_an_opaque_piece_percent": 42, "daylight_through_a_10_nm_film_percent": 24, "width_of_hyperbolic_range_eV": 0.0, "absorption_of_a_small_sphere_in_water_um2_per_um3": {"400 to 700 nm": 17, "700 to 1350 nm": 5.1}, "mean_interband_ε2_from_800_to_2500_nm": 37}, "structure": {"cell": {"a": 5.557, "c": 10.23}, "sites": [["Mn", "4c", 0, 0, 0], ["Fe", "16l", 0.167, 0.667, 0.1393], ["Si", "4a", 0, 0, 0.25], ["B", "8h", 0.3805, 0.8805, 0]], "relaxed_in": "r²SCAN", "starting_structure": "a calculated one from the Materials Project"}, "ground_state": {"method": "r²SCAN", "program": "dft", "energy_above_hull_meV_per_atom": 31, "magnetic_order": "ferromagnetic"}, "notes_on_the_results": {"notes": ["The DFT code found the electrons' ground state again for the spectrum, with its own PAW datasets, at the structure that an earlier build had relaxed. The spectrum's ε₁ includes, at each photon energy, the part from the empty bands above those that are summed, and from the atoms' cores where their datasets allow that.", "The free electrons' plasma energy is 3.55 eV (3.6 across c and 3.4 along c). The mean ε₁ first rises through zero at 1.54 eV, but with an ε₂ of 25 that is too damped to count as a plasmon. The lowest zero that is sharp, or has little loss, is the plasmon at 22.45 eV.", "The mean ε₂ of the transitions between bands is already over 1 at 0.3 eV, the lowest energy that is looked at, so no onset is given. A clear window, in which it stays under 1 just above the plasmon, is looked for only where the plasmon lies under 5 eV.", "The absorption of a small sphere of it in water has no strong, clear peak between 0.5 and 5 eV, but rises to 45 μm² per μm³ by 5 eV. The sphere's plasmon needs ε₁ near −3.5 and a small ε₂.", "From 1.39 eV to 1.78 eV, ε₁ is negative for one polarisation and positive for another, and that is the widest of several such stretches. But to count as hyperbolic it has to be larger in size than ε₂ in both, and no such range is 0.05 eV wide. Within that stretch it comes nearest at 1.60 eV, where ε is 2.6 + 25i across c and −4.1 + 24i along c."]}, "run_times": {"this_property": ["r²SCAN single point with independent-particle optics (16 atoms, 600 k-points, 104 empty bands, k·p interpolation between the k-points, spin-polarised): 3.9 min on 16 vCPUs (Intel Xeon)."]}}